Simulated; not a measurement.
{"material": "amorphous Al₀.₆Sr₀.₄O₁.₃ on GaN", "family": "amorphous insulators on GaN and silicon carbide", "design": {"channel": "GaN", "host": "Al", "guest": "Sr", "share": 0.4, "nitrogen": 0}, "what": "one periodic stack of amorphous Al₀.₆Sr₀.₄O₁.₃ and GaN(0001), with two interfaces", "formula": "Al32Ga120Sr21H18N120O78", "method": "Quenched from the melt with the learned potential PET-MAD, and partly relaxed in r²SCAN with the channel's inner planes held. The barriers use this stack's line-up, HSE06 edges for the channel, and dielectric-dependent PBE0 edges for the vibrating glass. The channel is two mirrored halves, whose backs are capped with hydrogen and face each other across a gap.", "check_against_measurements": {"summary": "Barriers for holes were compared with 18 photoemission values from three groups, mostly of simple oxides on GaN. A change of insulator within one group's values was 0.63 eV off, against 1.03 eV for predicting no change, but among the metal oxides alone it was hardly better than predicting no change. Barriers for electrons failed the same check (1.6 eV off, no better than no change), and oxynitrides, the interface's own dipole and the other properties are unchecked.", "properties": {"barrier for holes": {"bar": "missed, with an error in a change of 0.63 eV, where 0.5 was allowed and predicting no change gives 1.03", "least_change_taken_as_resolved": "0.65 eV"}}, "failed": {"barrier for electrons": "an error in a change of 1.63 eV, against a bar of 0.50 and 1.60 for predicting no change"}}, "caveats": ["The hybrid's gaps of these glasses can miss those of real films by about 2 eV either way. Silica's is 9.9 eV against a measured 8.9 (Afanas'ev and Stesmans, 2000), and MgO's barriers on GaN are 2.3 eV for holes and 0.1 for electrons, against a measured 1.2 and 2.8 (Supardan and colleagues, 2019)."], "caution": "Some of these results are doubtful; see the notes after them.", "against_photoemission": "This very pair wasn't compared. In the check's Al₂O₃ on GaN, the insulator's conduction edge over the channel's valence edge is 0.13 eV above the median of 3 series of measurements (whose values span 0.8 eV), and the barrier for holes is within 0.1 eV of the median of 2 series of measurements (whose values span 0.8 eV). In the check's Al₀.₆₄Ti₀.₃₆O₁.₆₈ on GaN, the insulator's conduction edge over the channel's valence edge is 1.55 eV above one group's measured value, and the barrier for holes is 0.66 eV above one group's measured value. This design may miss by another amount.", "quench_ps": 13.8, "barriers_ev": {"electrons": 1.459, "holes": 1.545}, "r2scan_gap_at_one_k_point_ev": 1.61, "largest_force_left_ev_angstrom": 0.064, "structure_from_learned_potential": {"lattice_angstrom": [[9.567, 5.524, 0.0], [-9.567, 5.524, 0.0], [0.0, 0.0, 50.625]], "sites_fractional": [["Ga", 0.0033, 0.5004, 0.5513], ["Ga", 0.1732, 0.839, 0.5552], ["Ga", 0.0029, 0.0042, 0.5555], ["Ga", 0.169, 0.3365, 0.5521], ["Ga", 0.3323, 0.6669, 0.5528], ["Ga", 0.3389, 0.1684, 0.5528], ["Ga", 0.5033, 0.4987, 0.5565], ["Ga", 0.6659, 0.8294, 0.5536], ["Ga", 0.5046, 0.0055, 0.5538], ["Ga", 0.6725, 0.3345, 0.5551], ["Ga", 0.8376, 0.6696, 0.5534], ["Ga", 0.8336, 0.1648, 0.5586], ["N", 0.1688, 0.671, 0.5412], ["N", 0.337, 0.0027, 0.5407], ["N", 0.1709, 0.1696, 0.5414], ["N", 0.3382, 0.502, 0.5412], ["N", 0.4995, 0.8349, 0.5416], ["N", 0.5055, 0.3358, 0.5423], ["N", 0.6681, 0.6634, 0.5415], ["N", 0.8339, 0.999, 0.5427], ["N", 0.6729, 0.1694, 0.5419], ["N", 0.837, 0.5019, 0.5407], ["N", 0.0057, 0.8388, 0.5422], ["N", 0.9987, 0.3299, 0.5415], ["Ga", 0.1672, 0.668, 0.5026], ["Ga", 0.3338, 0.0, 0.5027], ["Ga", 0.1669, 0.1664, 0.5028], ["Ga", 0.3348, 0.5003, 0.5028], ["Ga", 0.5002, 0.834, 0.5029], ["Ga", 0.5014, 0.3344, 0.5034], ["Ga", 0.6665, 0.6658, 0.5031], ["Ga", 0.8337, 0.0006, 0.5039], ["Ga", 0.6684, 0.1674, 0.5036], ["Ga", 0.833, 0.5, 0.5026], ["Ga", 0.001, 0.8345, 0.5034], ["Ga", 0.9985, 0.3314, 0.5029], ["N", 0.0, 0.5, 0.4903], ["N", 0.1667, 0.8333, 0.4903], ["N", 0.0, 0.0, 0.4903], ["N", 0.1667, 0.3333, 0.4903], ["N", 0.3333, 0.6667, 0.4903], ["N", 0.3333, 0.1667, 0.4903], ["N", 0.5, 0.5, 0.4903], ["N", 0.6667, 0.8333, 0.4903], ["N", 0.5, 0.0, 0.4903], ["N", 0.6667, 0.3333, 0.4903], ["N", 0.8333, 0.6667, 0.4903], ["N", 0.8333, 0.1667, 0.4903], ["Ga", 0.0, 0.5, 0.4516], ["Ga", 0.1667, 0.8333, 0.4516], ["Ga", 0.0, 0.0, 0.4516], ["Ga", 0.1667, 0.3333, 0.4516], ["Ga", 0.3333, 0.6667, 0.4516], ["Ga", 0.3333, 0.1667, 0.4516], ["Ga", 0.5, 0.5, 0.4516], ["Ga", 0.6667, 0.8333, 0.4516], ["Ga", 0.5, 0.0, 0.4516], ["Ga", 0.6667, 0.3333, 0.4516], ["Ga", 0.8333, 0.6667, 0.4516], ["Ga", 0.8333, 0.1667, 0.4516], ["N", 0.1667, 0.6667, 0.439], ["N", 0.3333, 1.0, 0.439], ["N", 0.1667, 0.1667, 0.439], ["N", 0.3333, 0.5, 0.439], ["N", 0.5, 0.8333, 0.439], ["N", 0.5, 0.3333, 0.439], ["N", 0.6667, 0.6667, 0.439], ["N", 0.8333, 1.0, 0.439], ["N", 0.6667, 0.1667, 0.439], ["N", 0.8333, 0.5, 0.439], ["N", 0.0, 0.8333, 0.439], ["N", 1.0, 0.3333, 0.439], ["Ga", 0.1667, 0.6667, 0.4003], ["Ga", 0.3333, 1.0, 0.4003], ["Ga", 0.1667, 0.1667, 0.4003], ["Ga", 0.3333, 0.5, 0.4003], ["Ga", 0.5, 0.8333, 0.4003], ["Ga", 0.5, 0.3333, 0.4003], ["Ga", 0.6667, 0.6667, 0.4003], ["Ga", 0.8333, 1.0, 0.4003], ["Ga", 0.6667, 0.1667, 0.4003], ["Ga", 0.8333, 0.5, 0.4003], ["Ga", 0.0, 0.8333, 0.4003], ["Ga", 1.0, 0.3333, 0.4003], ["N", 0.0, 0.5, 0.3877], ["N", 0.1667, 0.8333, 0.3877], ["N", 0.0, 0.0, 0.3877], ["N", 0.1667, 0.3333, 0.3877], ["N", 0.3333, 0.6667, 0.3877], ["N", 0.3333, 0.1667, 0.3877], ["N", 0.5, 0.5, 0.3877], ["N", 0.6667, 0.8333, 0.3877], ["N", 0.5, 0.0, 0.3877], ["N", 0.6667, 0.3333, 0.3877], ["N", 0.8333, 0.6667, 0.3877], ["N", 0.8333, 0.1667, 0.3877], ["Ga", 0.0, 0.5, 0.349], ["Ga", 0.1667, 0.8333, 0.349], ["Ga", 0.0, 0.0, 0.349], ["Ga", 0.1667, 0.3333, 0.349], ["Ga", 0.3333, 0.6667, 0.349], ["Ga", 0.3333, 0.1667, 0.349], ["Ga", 0.5, 0.5, 0.349], ["Ga", 0.6667, 0.8333, 0.349], ["Ga", 0.5, 0.0, 0.349], ["Ga", 0.6667, 0.3333, 0.349], ["Ga", 0.8333, 0.6667, 0.349], ["Ga", 0.8333, 0.1667, 0.349], ["N", 0.1667, 0.6667, 0.3364], ["N", 0.3333, 1.0, 0.3364], ["N", 0.1667, 0.1667, 0.3364], ["N", 0.3333, 0.5, 0.3364], ["N", 0.5, 0.8333, 0.3364], ["N", 0.5, 0.3333, 0.3364], ["N", 0.6667, 0.6667, 0.3364], ["N", 0.8333, 1.0, 0.3364], ["N", 0.6667, 0.1667, 0.3364], ["N", 0.8333, 0.5, 0.3364], ["N", 0.0, 0.8333, 0.3364], ["N", 1.0, 0.3333, 0.3364], ["H", 0.3333, 1.0, 0.3162], ["H", 0.1667, 0.1667, 0.3162], ["H", 0.3333, 0.5, 0.3162], ["H", 0.5, 0.8333, 0.3162], ["H", 0.6667, 0.6667, 0.3162], ["H", 0.6667, 0.1667, 0.3162], ["H", 0.8333, 0.5, 0.3162], ["H", 0.0, 0.8333, 0.3162], ["H", 1.0, 0.3333, 0.3162], ["Ga", 0.0005, 0.5061, 0.0011], ["Ga", 0.1734, 0.8407, 0.0011], ["Ga", 0.0008, 0.0023, 0.999], ["Ga", 0.1676, 0.3337, 0.9997], ["Ga", 0.3328, 0.6686, 0.0009], ["Ga", 0.3338, 0.1681, 0.9991], ["Ga", 0.4988, 0.5033, 0.0003], ["Ga", 0.669, 0.8373, 0.0031], ["Ga", 0.5069, 0.0056, 0.9999], ["Ga", 0.6705, 0.333, 0.9983], ["Ga", 0.8317, 0.6678, 0.0022], ["Ga", 0.8346, 0.169, 0.0002], ["N", 0.1687, 0.6712, 0.0132], ["N", 0.3382, 0.0051, 0.0134], ["N", 0.1672, 0.1673, 0.0124], ["N", 0.3333, 0.5023, 0.013], ["N", 0.4993, 0.8345, 0.0126], ["N", 0.5028, 0.3368, 0.0108], ["N", 0.6648, 0.667, 0.0138], ["N", 0.8367, 0.0032, 0.0139], ["N", 0.6704, 0.1707, 0.0132], ["N", 0.8328, 0.5014, 0.0134], ["N", 0.002, 0.8353, 0.0118], ["N", 0.0025, 0.3387, 0.0118], ["Ga", 0.1669, 0.6672, 0.0516], ["Ga", 0.3345, 0.0011, 0.0514], ["Ga", 0.1669, 0.1665, 0.0509], ["Ga", 0.3333, 0.5001, 0.0514], ["Ga", 0.4995, 0.8338, 0.0514], ["Ga", 0.5007, 0.3335, 0.0504], ["Ga", 0.666, 0.6662, 0.052], ["Ga", 0.8347, 0.0012, 0.0517], ["Ga", 0.6673, 0.1674, 0.0512], ["Ga", 0.8327, 0.4993, 0.0515], ["Ga", 0.0007, 0.8343, 0.0511], ["Ga", 0.0004, 0.3338, 0.0509], ["N", 0.0, 0.5, 0.0639], ["N", 0.1667, 0.8333, 0.0639], ["N", 0.0, 0.0, 0.0639], ["N", 0.1667, 0.3333, 0.0639], ["N", 0.3333, 0.6667, 0.0639], ["N", 0.3333, 0.1667, 0.0639], ["N", 0.5, 0.5, 0.0639], ["N", 0.6667, 0.8333, 0.0639], ["N", 0.5, 0.0, 0.0639], ["N", 0.6667, 0.3333, 0.0639], ["N", 0.8333, 0.6667, 0.0639], ["N", 0.8333, 0.1667, 0.0639], ["Ga", 0.0, 0.5, 0.1026], ["Ga", 0.1667, 0.8333, 0.1026], ["Ga", 0.0, 0.0, 0.1026], ["Ga", 0.1667, 0.3333, 0.1026], ["Ga", 0.3333, 0.6667, 0.1026], ["Ga", 0.3333, 0.1667, 0.1026], ["Ga", 0.5, 0.5, 0.1026], ["Ga", 0.6667, 0.8333, 0.1026], ["Ga", 0.5, 0.0, 0.1026], ["Ga", 0.6667, 0.3333, 0.1026], ["Ga", 0.8333, 0.6667, 0.1026], ["Ga", 0.8333, 0.1667, 0.1026], ["N", 0.1667, 0.6667, 0.1153], ["N", 0.3333, 1.0, 0.1153], ["N", 0.1667, 0.1667, 0.1153], ["N", 0.3333, 0.5, 0.1153], ["N", 0.5, 0.8333, 0.1153], ["N", 0.5, 0.3333, 0.1153], ["N", 0.6667, 0.6667, 0.1153], ["N", 0.8333, 1.0, 0.1153], ["N", 0.6667, 0.1667, 0.1153], ["N", 0.8333, 0.5, 0.1153], ["N", 0.0, 0.8333, 0.1153], ["N", 1.0, 0.3333, 0.1153], ["Ga", 0.1667, 0.6667, 0.1539], ["Ga", 0.3333, 1.0, 0.1539], ["Ga", 0.1667, 0.1667, 0.1539], ["Ga", 0.3333, 0.5, 0.1539], ["Ga", 0.5, 0.8333, 0.1539], ["Ga", 0.5, 0.3333, 0.1539], ["Ga", 0.6667, 0.6667, 0.1539], ["Ga", 0.8333, 1.0, 0.1539], ["Ga", 0.6667, 0.1667, 0.1539], ["Ga", 0.8333, 0.5, 0.1539], ["Ga", 0.0, 0.8333, 0.1539], ["Ga", 1.0, 0.3333, 0.1539], ["N", 0.0, 0.5, 0.1666], ["N", 0.1667, 0.8333, 0.1666], ["N", 0.0, 0.0, 0.1666], ["N", 0.1667, 0.3333, 0.1666], ["N", 0.3333, 0.6667, 0.1666], ["N", 0.3333, 0.1667, 0.1666], ["N", 0.5, 0.5, 0.1666], ["N", 0.6667, 0.8333, 0.1666], ["N", 0.5, 0.0, 0.1666], ["N", 0.6667, 0.3333, 0.1666], ["N", 0.8333, 0.6667, 0.1666], ["N", 0.8333, 0.1667, 0.1666], ["Ga", 0.0, 0.5, 0.2052], ["Ga", 0.1667, 0.8333, 0.2052], ["Ga", 0.0, 0.0, 0.2052], ["Ga", 0.1667, 0.3333, 0.2052], ["Ga", 0.3333, 0.6667, 0.2052], ["Ga", 0.3333, 0.1667, 0.2052], ["Ga", 0.5, 0.5, 0.2052], ["Ga", 0.6667, 0.8333, 0.2052], ["Ga", 0.5, 0.0, 0.2052], ["Ga", 0.6667, 0.3333, 0.2052], ["Ga", 0.8333, 0.6667, 0.2052], ["Ga", 0.8333, 0.1667, 0.2052], ["N", 0.1667, 0.6667, 0.2179], ["N", 0.3333, 1.0, 0.2179], ["N", 0.1667, 0.1667, 0.2179], ["N", 0.3333, 0.5, 0.2179], ["N", 0.5, 0.8333, 0.2179], ["N", 0.5, 0.3333, 0.2179], ["N", 0.6667, 0.6667, 0.2179], ["N", 0.8333, 1.0, 0.2179], ["N", 0.6667, 0.1667, 0.2179], ["N", 0.8333, 0.5, 0.2179], ["N", 0.0, 0.8333, 0.2179], ["N", 1.0, 0.3333, 0.2179], ["H", 0.3333, 1.0, 0.238], ["H", 0.1667, 0.1667, 0.238], ["H", 0.3333, 0.5, 0.238], ["H", 0.5, 0.8333, 0.238], ["H", 0.6667, 0.6667, 0.238], ["H", 0.6667, 0.1667, 0.238], ["H", 0.8333, 0.5, 0.238], ["H", 0.0, 0.8333, 0.238], ["H", 1.0, 0.3333, 0.238], ["O", 0.8443, 0.8466, 0.8144], ["O", 0.7148, 0.3521, 0.963], ["Sr", 0.7337, 0.5132, 0.8719], ["Al", 0.2304, 0.599, 0.7363], ["Sr", 0.4859, 0.6619, 0.887], ["Al", 0.5191, 0.5717, 0.8289], ["Al", 0.1396, 0.6381, 0.8513], ["O", 0.1807, 0.1228, 0.8488], ["O", 0.136, 0.4892, 0.7096], ["Sr", 0.6304, 0.9588, 0.617], ["Sr", 0.8239, 0.7525, 0.7358], ["Al", 0.3232, 0.5052, 0.9504], ["O", 0.6659, 0.6829, 0.7738], ["Al", 0.7659, 0.8495, 0.8445], ["O", 0.488, 0.5023, 0.5931], ["O", 0.2072, 0.8655, 0.5911], ["O", 0.6313, 0.1058, 0.7061], ["Al", 0.3519, 0.0175, 0.6038], ["Al", 0.0856, 0.1366, 0.7602], ["O", 0.1882, 0.2037, 0.6345], ["O", 0.4263, 0.4494, 0.8546], ["O", 0.0008, 0.9514, 0.7607], ["O", 0.7663, 0.9345, 0.7303], ["O", 0.2223, 0.5555, 0.8676], ["O", 0.4732, 0.0611, 0.752], ["Al", 0.9307, 0.8032, 0.6776], ["O", 0.6914, 0.8362, 0.9668], ["O", 0.7684, 0.7581, 0.8727], ["O", 0.6886, 0.7121, 0.9191], ["O", 0.5701, 0.4276, 0.6654], ["O", 0.8254, 0.1471, 0.5941], ["O", 0.8023, 0.9946, 0.9187], ["Al", 0.6937, 0.449, 0.6901], ["O", 0.5004, 0.0274, 0.5898], ["Al", 0.7842, 0.6805, 0.7993], ["Al", 0.8633, 0.5112, 0.6001], ["O", 0.5111, 0.0201, 0.9643], ["O", 0.005, 0.3976, 0.907], ["Sr", 0.16, 0.417, 0.7946], ["Sr", 0.0215, 0.561, 0.6675], ["O", 0.012, 0.9744, 0.8956], ["O", 0.7928, 0.3677, 0.6809], ["Al", 0.1617, 0.4303, 0.893], ["Al", 0.4015, 0.884, 0.7585], ["O", 0.2325, 0.3065, 0.6921], ["Al", 0.0926, 0.3158, 0.7049], ["O", 0.1488, 0.6906, 0.9176], ["O", 0.1365, 0.2697, 0.8805], ["O", 0.2016, 0.3472, 0.9642], ["Al", 0.8332, 0.5186, 0.9517], ["Sr", 0.9569, 0.1899, 0.6333], ["Al", 0.824, 0.8658, 0.9014], ["O", 0.3145, 0.7823, 0.7301], ["O", 0.0127, 0.5015, 0.5888], ["O", 0.2142, 0.8489, 0.9643], ["O", 0.1649, 0.335, 0.5897], ["Sr", 0.7688, 0.2199, 0.9251], ["O", 0.1244, 0.602, 0.8169], ["O", 0.2944, 0.6398, 0.9634], ["Sr", 0.1663, 0.1666, 0.9326], ["Sr", 0.3923, 0.3592, 0.7284], ["Sr", 0.4339, 0.9411, 0.6789], ["O", 0.4893, 0.6784, 0.6354], ["O", 0.2503, 0.8404, 0.7813], ["Al", 0.4919, 0.6572, 0.7727], ["O", 0.26, 0.8185, 0.8526], ["O", 0.9238, 0.1897, 0.6895], ["O", 0.4125, 0.5683, 0.8029], ["Sr", 0.7807, 0.9755, 0.7763], ["O", 0.3549, 0.2412, 0.894], ["Al", 0.2952, 0.2835, 0.8657], ["O", 0.8592, 0.5327, 0.6336], ["Sr", 0.3405, 0.4398, 0.6527], ["Al", 0.4682, 0.1862, 0.9015], ["Al", 0.9081, 0.0461, 0.712], ["O", 0.3758, 0.0965, 0.7044], ["O", 0.8584, 0.6619, 0.5893], ["O", 0.3813, 0.0395, 0.638], ["O", 0.3296, 0.1615, 0.5905], ["O", 0.0341, 0.1948, 0.7322], ["O", 0.7038, 0.1159, 0.6532], ["Al", 0.4713, 0.6473, 0.6017], ["Sr", 0.1007, 0.9843, 0.806], ["O", 0.7892, 0.6392, 0.9656], ["Sr", 0.206, 0.9631, 0.7374], ["O", 0.8589, 0.8405, 0.6504], ["O", 0.9387, 0.6834, 0.7883], ["O", 0.3723, 0.0292, 0.9176], ["O", 0.3252, 0.141, 0.9632], ["Al", 0.5344, 0.1668, 0.7229], ["O", 0.3038, 0.4901, 0.9161], ["O", 0.0231, 0.171, 0.7892], ["O", 0.9852, 0.9462, 0.701], ["O", 0.8193, 0.6358, 0.6938], ["O", 0.5065, 0.8269, 0.7754], ["O", 0.834, 0.1456, 0.9648], ["O", 0.3635, 0.559, 0.7486], ["O", 0.7054, 0.3649, 0.5906], ["O", 0.5766, 0.7518, 0.8406], ["Al", 0.1905, 0.1904, 0.6006], ["O", 0.8466, 0.5276, 0.9178], ["O", 0.9835, 0.0013, 0.9628], ["O", 0.1163, 0.5627, 0.7638], ["O", 0.0913, 0.8155, 0.6685], ["O", 0.125, 0.453, 0.6366], ["O", 0.6073, 0.3545, 0.7202], ["O", 0.6236, 0.7885, 0.5885], ["Al", 0.8271, 0.995, 0.9528], ["Sr", 0.1724, 0.8816, 0.8882], ["Al", 0.1517, 0.4844, 0.603], ["Al", 0.7637, 0.1974, 0.6837], ["Al", 0.0307, 0.091, 0.8688], ["Sr", 0.623, 0.2752, 0.6347], ["O", 0.6347, 0.2709, 0.8923], ["Al", 0.1688, 0.6834, 0.9512], ["Sr", 0.2215, 0.0862, 0.6702], ["O", 0.8664, 0.0228, 0.8553], ["Sr", 0.6882, 0.6236, 0.6315], ["Sr", 0.395, 0.7968, 0.8192], ["O", 0.2604, 0.1876, 0.7602], ["O", 0.9915, 0.604, 0.8704], ["O", 0.0362, 0.0358, 0.5914], ["O", 0.3105, 0.6285, 0.59], ["Al", 0.6645, 0.6795, 0.9522], ["Al", 0.0935, 0.6703, 0.7867], ["O", 0.4944, 0.548, 0.963], ["Al", 0.3621, 0.0118, 0.9523], ["Al", 0.9991, 0.5513, 0.9031], ["O", 0.6718, 0.5631, 0.8235], ["O", 0.0028, 0.5612, 0.9652], ["Sr", 0.0227, 0.8422, 0.6185]]}, "structure_after_r2scan": {"lattice_angstrom": [[9.567, 5.524, 0.0], [-9.567, 5.524, 0.0], [0.0, 0.0, 50.625]], "sites_fractional": [["Ga", 0.0014, 0.4974, 0.5516], ["Ga", 0.1713, 0.8357, 0.5546], ["Ga", 0.0013, 0.0013, 0.5555], ["Ga", 0.1673, 0.3339, 0.5521], ["Ga", 0.3316, 0.6646, 0.5531], ["Ga", 0.3373, 0.166, 0.5526], ["Ga", 0.5021, 0.4959, 0.5561], ["Ga", 0.6644, 0.8269, 0.554], ["Ga", 0.5028, 0.0037, 0.5536], ["Ga", 0.6707, 0.3314, 0.5552], ["Ga", 0.8361, 0.6662, 0.5537], ["Ga", 0.8303, 0.1598, 0.5578], ["N", 0.1676, 0.6675, 0.5413], ["N", 0.3353, 0.0004, 0.5405], ["N", 0.1693, 0.1674, 0.5414], ["N", 0.3366, 0.4997, 0.5412], ["N", 0.4983, 0.833, 0.5417], ["N", 0.5042, 0.3329, 0.5422], ["N", 0.6673, 0.6615, 0.5416], ["N", 0.8327, 0.9951, 0.5424], ["N", 0.6708, 0.1672, 0.5416], ["N", 0.8356, 0.4991, 0.5409], ["N", 0.0036, 0.8358, 0.5422], ["N", 0.9972, 0.3276, 0.5415], ["Ga", 0.1671, 0.6675, 0.5027], ["Ga", 0.3337, 0.9999, 0.5026], ["Ga", 0.1666, 0.1662, 0.5029], ["Ga", 0.3346, 0.5001, 0.5029], ["Ga", 0.5, 0.8338, 0.5031], ["Ga", 0.5014, 0.3341, 0.5034], ["Ga", 0.6666, 0.6657, 0.5033], ["Ga", 0.8334, 0.9999, 0.5038], ["Ga", 0.6681, 0.1673, 0.5035], ["Ga", 0.8329, 0.4997, 0.5028], ["Ga", 0.0005, 0.8341, 0.5035], ["Ga", 0.9984, 0.3312, 0.503], ["N", 0.0, 0.5, 0.4903], ["N", 0.1667, 0.8333, 0.4903], ["N", 0.0, 0.0, 0.4903], ["N", 0.1667, 0.3333, 0.4903], ["N", 0.3333, 0.6667, 0.4903], ["N", 0.3333, 0.1667, 0.4903], ["N", 0.5, 0.5, 0.4903], ["N", 0.6667, 0.8333, 0.4903], ["N", 0.5, 0.0, 0.4903], ["N", 0.6667, 0.3333, 0.4903], ["N", 0.8333, 0.6667, 0.4903], ["N", 0.8333, 0.1667, 0.4903], ["Ga", 0.0, 0.5, 0.4516], ["Ga", 0.1667, 0.8333, 0.4516], ["Ga", 0.0, 0.0, 0.4516], ["Ga", 0.1667, 0.3333, 0.4516], ["Ga", 0.3333, 0.6667, 0.4516], ["Ga", 0.3333, 0.1667, 0.4516], ["Ga", 0.5, 0.5, 0.4516], ["Ga", 0.6667, 0.8333, 0.4516], ["Ga", 0.5, 0.0, 0.4516], ["Ga", 0.6667, 0.3333, 0.4516], ["Ga", 0.8333, 0.6667, 0.4516], ["Ga", 0.8333, 0.1667, 0.4516], ["N", 0.1667, 0.6667, 0.439], ["N", 0.3333, 1.0, 0.439], ["N", 0.1667, 0.1667, 0.439], ["N", 0.3333, 0.5, 0.439], ["N", 0.5, 0.8333, 0.439], ["N", 0.5, 0.3333, 0.439], ["N", 0.6667, 0.6667, 0.439], ["N", 0.8333, 1.0, 0.439], ["N", 0.6667, 0.1667, 0.439], ["N", 0.8333, 0.5, 0.439], ["N", 0.0, 0.8333, 0.439], ["N", 1.0, 0.3333, 0.439], ["Ga", 0.1667, 0.6667, 0.4003], ["Ga", 0.3333, 1.0, 0.4003], ["Ga", 0.1667, 0.1667, 0.4003], ["Ga", 0.3333, 0.5, 0.4003], ["Ga", 0.5, 0.8333, 0.4003], ["Ga", 0.5, 0.3333, 0.4003], ["Ga", 0.6667, 0.6667, 0.4003], ["Ga", 0.8333, 1.0, 0.4003], ["Ga", 0.6667, 0.1667, 0.4003], ["Ga", 0.8333, 0.5, 0.4003], ["Ga", 0.0, 0.8333, 0.4003], ["Ga", 1.0, 0.3333, 0.4003], ["N", 0.0, 0.5, 0.3877], ["N", 0.1667, 0.8333, 0.3877], ["N", 0.0, 0.0, 0.3877], ["N", 0.1667, 0.3333, 0.3877], ["N", 0.3333, 0.6667, 0.3877], ["N", 0.3333, 0.1667, 0.3877], ["N", 0.5, 0.5, 0.3877], ["N", 0.6667, 0.8333, 0.3877], ["N", 0.5, 0.0, 0.3877], ["N", 0.6667, 0.3333, 0.3877], ["N", 0.8333, 0.6667, 0.3877], ["N", 0.8333, 0.1667, 0.3877], ["Ga", 0.0, 0.5, 0.349], ["Ga", 0.1667, 0.8333, 0.349], ["Ga", 0.0, 0.0, 0.349], ["Ga", 0.1667, 0.3333, 0.349], ["Ga", 0.3333, 0.6667, 0.349], ["Ga", 0.3333, 0.1667, 0.349], ["Ga", 0.5, 0.5, 0.349], ["Ga", 0.6667, 0.8333, 0.349], ["Ga", 0.5, 0.0, 0.349], ["Ga", 0.6667, 0.3333, 0.349], ["Ga", 0.8333, 0.6667, 0.349], ["Ga", 0.8333, 0.1667, 0.349], ["N", 0.1667, 0.6667, 0.3364], ["N", 0.3333, 1.0, 0.3364], ["N", 0.1667, 0.1667, 0.3364], ["N", 0.3333, 0.5, 0.3364], ["N", 0.5, 0.8333, 0.3364], ["N", 0.5, 0.3333, 0.3364], ["N", 0.6667, 0.6667, 0.3364], ["N", 0.8333, 1.0, 0.3364], ["N", 0.6667, 0.1667, 0.3364], ["N", 0.8333, 0.5, 0.3364], ["N", 0.0, 0.8333, 0.3364], ["N", 1.0, 0.3333, 0.3364], ["H", 0.3333, 1.0, 0.3162], ["H", 0.1667, 0.1667, 0.3162], ["H", 0.3333, 0.5, 0.3162], ["H", 0.5, 0.8333, 0.3162], ["H", 0.6667, 0.6667, 0.3162], ["H", 0.6667, 0.1667, 0.3162], ["H", 0.8333, 0.5, 0.3162], ["H", 0.0, 0.8333, 0.3162], ["H", 1.0, 0.3333, 0.3162], ["Ga", 0.9969, 0.5042, 0.0012], ["Ga", 0.1703, 0.8385, 0.0011], ["Ga", 0.9975, 0.0006, 0.9988], ["Ga", 0.1644, 0.3315, 0.9998], ["Ga", 0.3294, 0.6665, 0.0007], ["Ga", 0.3304, 0.1658, 0.9985], ["Ga", 0.4953, 0.5016, 0.0004], ["Ga", 0.6659, 0.8359, 0.0031], ["Ga", 0.504, 0.0041, 0.9996], ["Ga", 0.6668, 0.3312, 0.9985], ["Ga", 0.8285, 0.6664, 0.002], ["Ga", 0.8316, 0.1674, 1.0], ["N", 0.1657, 0.6692, 0.0132], ["N", 0.3354, 0.0036, 0.0132], ["N", 0.1646, 0.1653, 0.0122], ["N", 0.3303, 0.5008, 0.013], ["N", 0.4961, 0.8328, 0.0125], ["N", 0.499, 0.3348, 0.0107], ["N", 0.662, 0.6657, 0.0137], ["N", 0.834, 0.0019, 0.0138], ["N", 0.6675, 0.1689, 0.0131], ["N", 0.8298, 0.5003, 0.0134], ["N", 0.9993, 0.8338, 0.0117], ["N", 0.9996, 0.3371, 0.0117], ["Ga", 0.1666, 0.6671, 0.0516], ["Ga", 0.3342, 0.0011, 0.0513], ["Ga", 0.1666, 0.1662, 0.0508], ["Ga", 0.3329, 0.5, 0.0514], ["Ga", 0.4989, 0.8337, 0.0513], ["Ga", 0.5, 0.333, 0.0504], ["Ga", 0.6657, 0.666, 0.052], ["Ga", 0.8344, 0.0011, 0.0517], ["Ga", 0.6669, 0.1671, 0.0512], ["Ga", 0.8323, 0.4993, 0.0516], ["Ga", 0.0003, 0.8341, 0.051], ["Ga", 0.9999, 0.3335, 0.0509], ["N", 0.0, 0.5, 0.0639], ["N", 0.1667, 0.8333, 0.0639], ["N", 0.0, 0.0, 0.0639], ["N", 0.1667, 0.3333, 0.0639], ["N", 0.3333, 0.6667, 0.0639], ["N", 0.3333, 0.1667, 0.0639], ["N", 0.5, 0.5, 0.0639], ["N", 0.6667, 0.8333, 0.0639], ["N", 0.5, 0.0, 0.0639], ["N", 0.6667, 0.3333, 0.0639], ["N", 0.8333, 0.6667, 0.0639], ["N", 0.8333, 0.1667, 0.0639], ["Ga", 0.0, 0.5, 0.1026], ["Ga", 0.1667, 0.8333, 0.1026], ["Ga", 0.0, 0.0, 0.1026], ["Ga", 0.1667, 0.3333, 0.1026], ["Ga", 0.3333, 0.6667, 0.1026], ["Ga", 0.3333, 0.1667, 0.1026], ["Ga", 0.5, 0.5, 0.1026], ["Ga", 0.6667, 0.8333, 0.1026], ["Ga", 0.5, 0.0, 0.1026], ["Ga", 0.6667, 0.3333, 0.1026], ["Ga", 0.8333, 0.6667, 0.1026], ["Ga", 0.8333, 0.1667, 0.1026], ["N", 0.1667, 0.6667, 0.1153], ["N", 0.3333, 1.0, 0.1153], ["N", 0.1667, 0.1667, 0.1153], ["N", 0.3333, 0.5, 0.1153], ["N", 0.5, 0.8333, 0.1153], ["N", 0.5, 0.3333, 0.1153], ["N", 0.6667, 0.6667, 0.1153], ["N", 0.8333, 1.0, 0.1153], ["N", 0.6667, 0.1667, 0.1153], ["N", 0.8333, 0.5, 0.1153], ["N", 0.0, 0.8333, 0.1153], ["N", 1.0, 0.3333, 0.1153], ["Ga", 0.1667, 0.6667, 0.1539], ["Ga", 0.3333, 1.0, 0.1539], ["Ga", 0.1667, 0.1667, 0.1539], ["Ga", 0.3333, 0.5, 0.1539], ["Ga", 0.5, 0.8333, 0.1539], ["Ga", 0.5, 0.3333, 0.1539], ["Ga", 0.6667, 0.6667, 0.1539], ["Ga", 0.8333, 1.0, 0.1539], ["Ga", 0.6667, 0.1667, 0.1539], ["Ga", 0.8333, 0.5, 0.1539], ["Ga", 0.0, 0.8333, 0.1539], ["Ga", 1.0, 0.3333, 0.1539], ["N", 0.0, 0.5, 0.1666], ["N", 0.1667, 0.8333, 0.1666], ["N", 0.0, 0.0, 0.1666], ["N", 0.1667, 0.3333, 0.1666], ["N", 0.3333, 0.6667, 0.1666], ["N", 0.3333, 0.1667, 0.1666], ["N", 0.5, 0.5, 0.1666], ["N", 0.6667, 0.8333, 0.1666], ["N", 0.5, 0.0, 0.1666], ["N", 0.6667, 0.3333, 0.1666], ["N", 0.8333, 0.6667, 0.1666], ["N", 0.8333, 0.1667, 0.1666], ["Ga", 0.0, 0.5, 0.2052], ["Ga", 0.1667, 0.8333, 0.2052], ["Ga", 0.0, 0.0, 0.2052], ["Ga", 0.1667, 0.3333, 0.2052], ["Ga", 0.3333, 0.6667, 0.2052], ["Ga", 0.3333, 0.1667, 0.2052], ["Ga", 0.5, 0.5, 0.2052], ["Ga", 0.6667, 0.8333, 0.2052], ["Ga", 0.5, 0.0, 0.2052], ["Ga", 0.6667, 0.3333, 0.2052], ["Ga", 0.8333, 0.6667, 0.2052], ["Ga", 0.8333, 0.1667, 0.2052], ["N", 0.1667, 0.6667, 0.2179], ["N", 0.3333, 1.0, 0.2179], ["N", 0.1667, 0.1667, 0.2179], ["N", 0.3333, 0.5, 0.2179], ["N", 0.5, 0.8333, 0.2179], ["N", 0.5, 0.3333, 0.2179], ["N", 0.6667, 0.6667, 0.2179], ["N", 0.8333, 1.0, 0.2179], ["N", 0.6667, 0.1667, 0.2179], ["N", 0.8333, 0.5, 0.2179], ["N", 0.0, 0.8333, 0.2179], ["N", 1.0, 0.3333, 0.2179], ["H", 0.3333, 1.0, 0.238], ["H", 0.1667, 0.1667, 0.238], ["H", 0.3333, 0.5, 0.238], ["H", 0.5, 0.8333, 0.238], ["H", 0.6667, 0.6667, 0.238], ["H", 0.6667, 0.1667, 0.238], ["H", 0.8333, 0.5, 0.238], ["H", 0.0, 0.8333, 0.238], ["H", 1.0, 0.3333, 0.238], ["O", 0.8269, 0.8243, 0.8149], ["O", 0.7065, 0.3482, 0.9631], ["Sr", 0.7193, 0.5004, 0.8717], ["Al", 0.2085, 0.5704, 0.7368], ["Sr", 0.4745, 0.6513, 0.8868], ["Al", 0.5008, 0.5544, 0.8293], ["Al", 0.1227, 0.6264, 0.8512], ["O", 0.1611, 0.1117, 0.8484], ["O", 0.1133, 0.4602, 0.7102], ["Sr", 0.6144, 0.9494, 0.6172], ["Sr", 0.809, 0.722, 0.7374], ["Al", 0.3154, 0.499, 0.9503], ["O", 0.6454, 0.6572, 0.7744], ["Al", 0.7496, 0.8342, 0.8445], ["O", 0.4866, 0.4951, 0.5925], ["O", 0.2033, 0.8597, 0.5903], ["O", 0.5965, 0.0725, 0.7005], ["Al", 0.3451, 0.0119, 0.6034], ["Al", 0.0677, 0.1128, 0.7616], ["O", 0.1862, 0.1999, 0.6346], ["O", 0.4084, 0.4357, 0.8555], ["O", 0.9813, 0.9275, 0.7623], ["O", 0.7477, 0.9007, 0.7302], ["O", 0.2091, 0.5489, 0.8682], ["O", 0.4587, 0.0321, 0.75], ["Al", 0.934, 0.7808, 0.6801], ["O", 0.6845, 0.8328, 0.9667], ["O", 0.753, 0.7454, 0.8729], ["O", 0.6756, 0.7065, 0.9192], ["O", 0.5642, 0.4139, 0.6668], ["O", 0.8144, 0.1316, 0.5927], ["O", 0.7955, 0.99, 0.9186], ["Al", 0.6851, 0.4261, 0.6915], ["O", 0.4954, 0.0269, 0.5895], ["Al", 0.7649, 0.6572, 0.7999], ["Al", 0.8593, 0.5037, 0.6009], ["O", 0.5052, 0.0153, 0.964], ["O", 0.9925, 0.3902, 0.907], ["Sr", 0.1379, 0.3933, 0.7957], ["Sr", 0.0085, 0.5352, 0.6691], ["O", 0.9977, 0.963, 0.8952], ["O", 0.7811, 0.3436, 0.6819], ["Al", 0.1492, 0.4218, 0.8931], ["Al", 0.3816, 0.8561, 0.7576], ["O", 0.2138, 0.284, 0.693], ["Al", 0.0708, 0.2867, 0.7062], ["O", 0.1366, 0.6837, 0.9176], ["O", 0.1211, 0.2585, 0.8812], ["O", 0.1946, 0.3412, 0.9642], ["Al", 0.8252, 0.5141, 0.9519], ["Sr", 0.951, 0.1843, 0.6311], ["Al", 0.8106, 0.8567, 0.9013], ["O", 0.2913, 0.7527, 0.7296], ["O", 0.0101, 0.496, 0.5892], ["O", 0.2079, 0.8433, 0.9643], ["O", 0.1609, 0.33, 0.5898], ["Sr", 0.7563, 0.213, 0.9253], ["O", 0.1064, 0.5826, 0.8172], ["O", 0.2866, 0.6341, 0.9632], ["Sr", 0.1556, 0.1601, 0.9321], ["Sr", 0.3769, 0.3303, 0.7291], ["Sr", 0.3676, 0.8955, 0.68], ["O", 0.4842, 0.6632, 0.6359], ["O", 0.232, 0.8161, 0.7806], ["Al", 0.471, 0.6312, 0.7729], ["O", 0.2357, 0.8085, 0.8505], ["O", 0.9035, 0.1576, 0.6905], ["O", 0.3922, 0.5475, 0.8034], ["Sr", 0.7622, 0.9501, 0.7758], ["O", 0.3356, 0.2184, 0.8932], ["Al", 0.2772, 0.2689, 0.8658], ["O", 0.8538, 0.5217, 0.6344], ["Sr", 0.3302, 0.43, 0.6551], ["Al", 0.455, 0.1722, 0.9012], ["Al", 0.8917, 0.0154, 0.7127], ["O", 0.3507, 0.0799, 0.7053], ["O", 0.8573, 0.6553, 0.5896], ["O", 0.3641, 0.023, 0.6379], ["O", 0.3262, 0.1572, 0.5902], ["O", 0.0138, 0.165, 0.7332], ["O", 0.7206, 0.1216, 0.6494], ["Al", 0.4699, 0.6378, 0.6022], ["Sr", 0.0836, 0.9587, 0.8071], ["O", 0.7832, 0.6368, 0.9655], ["Sr", 0.1858, 0.9407, 0.7383], ["O", 0.8695, 0.8235, 0.6526], ["O", 0.918, 0.6581, 0.7884], ["O", 0.3646, 0.015, 0.9174], ["O", 0.3186, 0.1351, 0.9626], ["Al", 0.5154, 0.1387, 0.7211], ["O", 0.2921, 0.4794, 0.9161], ["O", 0.0027, 0.1489, 0.7899], ["O", 0.9785, 0.9217, 0.7032], ["O", 0.817, 0.6122, 0.6951], ["O", 0.4864, 0.8009, 0.775], ["O", 0.828, 0.1419, 0.9646], ["O", 0.3426, 0.5318, 0.7489], ["O", 0.7027, 0.3584, 0.5908], ["O", 0.5604, 0.7355, 0.8405], ["Al", 0.1888, 0.1868, 0.6009], ["O", 0.8344, 0.52, 0.918], ["O", 0.9765, 0.9969, 0.9627], ["O", 0.0952, 0.5371, 0.7642], ["O", 0.0988, 0.7959, 0.673], ["O", 0.1239, 0.4479, 0.6369], ["O", 0.5943, 0.3274, 0.7205], ["O", 0.6178, 0.7834, 0.5887], ["Al", 0.8205, 0.9913, 0.9526], ["Sr", 0.1596, 0.8735, 0.8877], ["Al", 0.1507, 0.4808, 0.6034], ["Al", 0.7475, 0.1702, 0.6823], ["Al", 0.0129, 0.0795, 0.8687], ["Sr", 0.615, 0.2629, 0.6351], ["O", 0.6211, 0.259, 0.8918], ["Al", 0.1603, 0.6776, 0.951], ["Sr", 0.2012, 0.0747, 0.671], ["O", 0.8477, 0.008, 0.8554], ["Sr", 0.6844, 0.6133, 0.6348], ["Sr", 0.3776, 0.7797, 0.8188], ["O", 0.2419, 0.1627, 0.7611], ["O", 0.9762, 0.5934, 0.8706], ["O", 0.0351, 0.0308, 0.5916], ["O", 0.3097, 0.6233, 0.5902], ["Al", 0.6565, 0.6754, 0.9523], ["Al", 0.0744, 0.647, 0.7867], ["O", 0.4871, 0.5429, 0.963], ["Al", 0.3549, 0.0047, 0.952], ["Al", 0.9867, 0.544, 0.9033], ["O", 0.6517, 0.5421, 0.8243], ["O", 0.995, 0.5559, 0.9652], ["Sr", 0.0217, 0.8336, 0.6186]]}, "definitions": "The barrier for holes is the channel's valence edge less the insulator's, and that for electrons is the insulator's conduction edge less the channel's. By our own rule, the glass's valence edge passes over one filled level for every 20 anions, which in oxides usually puts it 0.2 to 0.7 eV under the highest, and with nitrogen can put it further. Its conduction edge passes over up to as many empty levels that are spread over fewer than ten atoms.", "notes_on_the_results": {"known_limit": "Against 12 measured cases on GaN and SiC, ten of this method's conduction edges were within about 0.8 eV, as often high as low. MgO's was about 3 eV too low, and that of an oxide of Al and Ti 1.5 eV too high. So a change in the barrier for electrons between insulators was no better than predicting none. "}, "run_times": ["r²SCAN and HSE06 on the channel's crystal (4 atoms): 11 s on 16 vCPUs (Intel Xeon).", "melt, quench and vibrations of the glass with PET-MAD, 6 runs (115 atoms): 1,566 to 2,793 s each on 4 vCPUs (AMD EPYC).", "r²SCAN relaxation of the glass in the DFT code, 6 runs (115 atoms): 110 to 306 s each on 16 vCPUs (AMD EPYC, Intel Xeon).", "levels of the glass in the DFT code, once with HSE06 and twice with dielectric-dependent PBE0, 6 runs (115 atoms): 234 to 694 s each on 16 vCPUs (AMD EPYC, Intel Xeon).", "melt and quench of the insulator on the channel with PET-MAD, 10 runs (299 atoms): 1,103 to 1,937 s each on 16 vCPUs (AMD EPYC).", "r²SCAN relaxation of the stack in the DFT code, 10 runs (389 atoms): 391 to 664 s each on 16 vCPUs (AMD EPYC, Intel Xeon)."]}